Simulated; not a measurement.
{"material": "amorphous Nb₀.₇Si₀.₃O₂.₃₅ on 4H-SiC", "family": "amorphous insulators on GaN and silicon carbide", "design": {"channel": "4H-SiC", "host": "Nb", "guest": "Si", "share": 0.3, "nitrogen": 0}, "what": "one cell of amorphous Nb₀.₇Si₀.₃O₂.₃₅", "formula": "Nb22O73Si9", "method": "Quenched from the melt with the learned potential PET-MAD, which also gave the vibrations, and relaxed with its cell in r²SCAN (our DFT code). The gap with vibrations is from one snapshot, so its difference from the gap at rest is noisy. A gap is at Γ. It passes over one filled level for every 20 anions, and up to as many empty ones that are spread over fewer than ten atoms. The number of empty levels that are passed over is 0 in r²SCAN, 0 in HSE06, and in dielectric-dependent PBE0 0 at rest and 1 in the snapshot. So those four gaps may not all end on the same level. With no empty level passed over in each, and the same filled ones, the gaps would be 3.51, 4.56, 5.68 and 5.48 eV. Our DFT code is version 0.2.0, and VASP is version 6.6.1, in our patched build r10. PET-MAD gives forces in two ways, as the gradient of its energy and by a quicker direct prediction, which needn't agree with it. This cell was quenched with the gradient, and the glasses in the method's own check against measurements with the direct forces. The optical permittivity is from r²SCAN in VASP.", "check_against_measurements": {"summary": "Barriers for holes were compared with 18 photoemission values from three groups, mostly of simple oxides on GaN. A change of insulator within one group's values was 0.63 eV off, against 1.03 eV for predicting no change, but among the metal oxides alone it was hardly better than predicting no change. Barriers for electrons failed the same check (1.6 eV off, no better than no change), and oxynitrides, the interface's own dipole and the other properties are unchecked.", "properties": {"barrier for holes": {"bar": "missed, with an error in a change of 0.63 eV, where 0.5 was allowed and predicting no change gives 1.03", "least_change_taken_as_resolved": "0.65 eV"}}, "failed": {"barrier for electrons": "an error in a change of 1.63 eV, against a bar of 0.50 and 1.60 for predicting no change"}}, "known_limit": "Against 12 measured cases on GaN and SiC, ten of this method's conduction edges were within about 0.8 eV, as often high as low. MgO's was about 3 eV too low, and that of an oxide of Al and Ti 1.5 eV too high. So a change in the barrier for electrons between insulators was no better than predicting none.", "caveats": ["By our own rule, a cell is partly crystallised if its cations' strongest Bragg peak is over half a perfect crystal's. Glassy ones have 0.15 to 0.4 of it, and some lie between.", "The hybrid's gaps of these glasses can miss those of real films by about 2 eV either way. Silica's is 9.9 eV against a measured 8.9 (Afanas'ev and Stesmans, 2000), and MgO's barriers on GaN are 2.3 eV for holes and 0.1 for electrons, against a measured 1.2 and 2.8 (Supardan and colleagues, 2019)."], "quench_ps": 14.1, "partly_crystallised": false, "density_g_cm3": 3.543, "optical_permittivity_zz": 3.478, "gap_ev": {"r2scan": 3.506, "hse06": 4.558, "dielectric_dependent_pbe0": 5.677, "dielectric_dependent_pbe0_with_vibrations": 5.605}, "cations": {"Nb": {"anions_around": 5.364, "median_bond_angstrom": 1.937}, "Si": {"anions_around": 4.0, "median_bond_angstrom": 1.618}}, "largest_force_left_ev_angstrom": 0.036, "structure_from_learned_potential": {"lattice_angstrom": [[11.894, 0.0, 0.0], [0.0, 11.894, 0.0], [0.0, 0.0, 11.894]], "sites_fractional": [["O", 0.246, 0.1243, 0.9494], ["O", 0.73, 0.4686, 0.5572], ["Nb", 0.5959, 0.7359, 0.7415], ["O", 0.8718, 0.9886, 0.6851], ["Nb", 0.4415, 0.7826, 0.4734], ["O", 0.7924, 0.1144, 0.8656], ["O", 0.2541, 0.5727, 0.3642], ["O", 0.5958, 0.0538, 0.3733], ["O", 0.6571, 0.3173, 0.3735], ["O", 0.849, 0.8744, 0.505], ["O", 0.8106, 0.9736, 0.0544], ["O", 0.4294, 0.3235, 0.9046], ["Si", 0.3014, 0.2433, 0.2572], ["O", 0.8301, 0.6266, 0.3316], ["O", 0.8002, 0.7431, 0.1328], ["Nb", 0.2956, 0.2748, 0.9655], ["Nb", 0.0767, 0.4972, 0.0611], ["O", 0.9002, 0.2273, 0.6789], ["Si", 0.28, 0.4861, 0.2642], ["O", 0.2742, 0.0791, 0.5141], ["Nb", 0.8418, 0.383, 0.0099], ["O", 0.0323, 0.5883, 0.405], ["Nb", 0.0982, 0.7696, 0.9306], ["Nb", 0.8876, 0.8702, 0.1515], ["O", 0.7353, 0.2621, 0.0391], ["Si", 0.644, 0.0126, 0.2524], ["O", 0.231, 0.762, 0.824], ["O", 0.7005, 0.6124, 0.7237], ["O", 0.7608, 0.9449, 0.2778], ["O", 0.0669, 0.3849, 0.7547], ["O", 0.48, 0.7102, 0.3553], ["O", 0.6104, 0.1958, 0.5509], ["O", 0.0295, 0.0513, 0.4133], ["Nb", 0.6111, 0.3608, 0.5391], ["O", 0.1198, 0.0505, 0.105], ["O", 0.861, 0.3491, 0.8546], ["Si", 0.1296, 0.0559, 0.9678], ["Nb", 0.9274, 0.1145, 0.7634], ["O", 0.166, 0.2087, 0.272], ["O", 0.9884, 0.7486, 0.8415], ["O", 0.6102, 0.8011, 0.9013], ["Nb", 0.4833, 0.4572, 0.8113], ["Nb", 0.8048, 0.5857, 0.1851], ["O", 0.0829, 0.0905, 0.6819], ["Nb", 0.5364, 0.8614, 0.0245], ["O", 0.329, 0.251, 0.1238], ["O", 0.7931, 0.4059, 0.2015], ["Nb", 0.8903, 0.9863, 0.3871], ["O", 0.414, 0.9361, 0.4256], ["O", 0.2085, 0.2849, 0.5717], ["O", 0.6715, 0.1311, 0.1843], ["O", 0.5773, 0.3862, 0.7139], ["Si", 0.3277, 0.0358, 0.3974], ["Nb", 0.1055, 0.065, 0.2623], ["O", 0.4853, 0.4197, 0.5032], ["O", 0.1944, 0.3877, 0.9726], ["O", 0.7761, 0.5205, 0.022], ["O", 0.7959, 0.1013, 0.4429], ["O", 0.9843, 0.5057, 0.9172], ["Si", 0.6631, 0.0901, 0.4873], ["O", 0.071, 0.759, 0.5108], ["O", 0.2532, 0.2502, 0.773], ["O", 0.2999, 0.7286, 0.521], ["Si", 0.7785, 0.9149, 0.6203], ["Nb", 0.2235, 0.1341, 0.6572], ["O", 0.1602, 0.931, 0.9211], ["O", 0.3763, 0.5345, 0.1804], ["O", 0.9382, 0.8285, 0.3151], ["O", 0.4996, 0.7174, 0.0816], ["O", 0.551, 0.7487, 0.5865], ["Nb", 0.3243, 0.8866, 0.8268], ["O", 0.8458, 0.6581, 0.5575], ["Nb", 0.9334, 0.7062, 0.4365], ["Nb", 0.5162, 0.5582, 0.113], ["O", 0.1422, 0.6359, 0.0093], ["Nb", 0.1709, 0.6343, 0.4871], ["O", 0.0242, 0.1109, 0.9047], ["Nb", 0.7242, 0.0966, 0.0019], ["O", 0.3396, 0.455, 0.7429], ["O", 0.5286, 0.5055, 0.9687], ["O", 0.9809, 0.357, 0.0749], ["Si", 0.7908, 0.5612, 0.637], ["O", 0.6427, 0.5845, 0.1996], ["O", 0.4482, 0.8363, 0.7567], ["Si", 0.9515, 0.4395, 0.8031], ["O", 0.3709, 0.1442, 0.3226], ["O", 0.6706, 0.9856, 0.574], ["O", 0.9631, 0.5703, 0.1447], ["O", 0.2999, 0.0165, 0.7376], ["O", 0.1702, 0.5293, 0.6006], ["O", 0.5934, 0.0273, 0.9719], ["O", 0.5554, 0.3832, 0.166], ["Nb", 0.672, 0.3063, 0.2209], ["O", 0.9484, 0.0208, 0.2287], ["O", 0.3191, 0.3648, 0.3136], ["Nb", 0.2063, 0.3894, 0.6835], ["O", 0.227, 0.9809, 0.3162], ["O", 0.3943, 0.9018, 0.9736], ["O", 0.0107, 0.8334, 0.0682], ["O", 0.8973, 0.51, 0.7031], ["O", 0.7266, 0.8263, 0.7052], ["O", 0.496, 0.6129, 0.7829], ["O", 0.5702, 0.9308, 0.1726], ["O", 0.1695, 0.4684, 0.1873]]}, "structure_after_r2scan": {"lattice_angstrom": [[12.154, 0.346, 0.116], [0.346, 11.643, -0.249], [0.116, -0.249, 11.49]], "sites_fractional": [["O", 0.2285, 0.1226, 0.9307], ["O", 0.7395, 0.4732, 0.5515], ["Nb", 0.5956, 0.739, 0.7391], ["O", 0.8758, 0.9881, 0.6969], ["Nb", 0.4424, 0.7613, 0.4624], ["O", 0.7704, 0.1222, 0.8526], ["O", 0.2565, 0.5638, 0.3794], ["O", 0.5936, 0.0565, 0.3867], ["O", 0.6663, 0.3182, 0.3802], ["O", 0.8445, 0.8761, 0.5068], ["O", 0.8107, 0.975, 0.0432], ["O", 0.4285, 0.3279, 0.9065], ["Si", 0.3007, 0.2278, 0.2498], ["O", 0.8273, 0.638, 0.3389], ["O", 0.8006, 0.7475, 0.1274], ["Nb", 0.2957, 0.2683, 0.9512], ["Nb", 0.0775, 0.4946, 0.0724], ["O", 0.8724, 0.2253, 0.6489], ["Si", 0.2807, 0.4756, 0.2702], ["O", 0.2669, 0.0699, 0.4984], ["Nb", 0.8596, 0.3737, 0.0204], ["O", 0.0404, 0.5912, 0.4099], ["Nb", 0.1099, 0.7565, 0.9177], ["Nb", 0.8893, 0.871, 0.144], ["O", 0.7496, 0.2594, 0.0469], ["Si", 0.643, 0.0186, 0.2581], ["O", 0.2543, 0.7481, 0.8258], ["O", 0.7045, 0.6144, 0.7305], ["O", 0.7627, 0.951, 0.2752], ["O", 0.078, 0.3781, 0.7449], ["O", 0.47, 0.6712, 0.3391], ["O", 0.6, 0.2121, 0.562], ["O", 0.0249, 0.0517, 0.4159], ["Nb", 0.6167, 0.3765, 0.5454], ["O", 0.1153, 0.048, 0.0994], ["O", 0.8946, 0.3111, 0.8566], ["Si", 0.1186, 0.0551, 0.9573], ["Nb", 0.9122, 0.1363, 0.758], ["O", 0.1691, 0.202, 0.2761], ["O", 0.0178, 0.7232, 0.8142], ["O", 0.6041, 0.7996, 0.9097], ["Nb", 0.4829, 0.4656, 0.8219], ["Nb", 0.7985, 0.5927, 0.1856], ["O", 0.0748, 0.1243, 0.6765], ["Nb", 0.5242, 0.8749, 0.029], ["O", 0.3244, 0.2345, 0.1119], ["O", 0.797, 0.4122, 0.2046], ["Nb", 0.8891, 0.9897, 0.388], ["O", 0.4141, 0.9137, 0.4059], ["O", 0.224, 0.2939, 0.5593], ["O", 0.6624, 0.1361, 0.1864], ["O", 0.5888, 0.396, 0.7263], ["Si", 0.325, 0.0165, 0.3797], ["Nb", 0.1025, 0.0619, 0.2613], ["O", 0.4973, 0.4519, 0.5117], ["O", 0.1939, 0.3847, 0.9688], ["O", 0.7869, 0.5155, 0.02], ["O", 0.7893, 0.1068, 0.4495], ["O", 0.9794, 0.486, 0.9275], ["Si", 0.6604, 0.1004, 0.5003], ["O", 0.0677, 0.7743, 0.5143], ["O", 0.2686, 0.2507, 0.7635], ["O", 0.3031, 0.7329, 0.5252], ["Si", 0.7793, 0.9218, 0.6322], ["Nb", 0.2175, 0.1361, 0.6471], ["O", 0.154, 0.924, 0.9076], ["O", 0.3658, 0.5287, 0.1798], ["O", 0.9398, 0.828, 0.3101], ["O", 0.4788, 0.7355, 0.0959], ["O", 0.5542, 0.7389, 0.5747], ["Nb", 0.3206, 0.8875, 0.8232], ["O", 0.8621, 0.6539, 0.5722], ["Nb", 0.9339, 0.7082, 0.4412], ["Nb", 0.5039, 0.5788, 0.1346], ["O", 0.1432, 0.6223, 0.0054], ["Nb", 0.171, 0.6467, 0.4992], ["O", 0.0077, 0.107, 0.9043], ["Nb", 0.717, 0.0961, 0.9966], ["O", 0.3472, 0.461, 0.7419], ["O", 0.5213, 0.5193, 0.9847], ["O", 0.9917, 0.348, 0.0922], ["Si", 0.7987, 0.5576, 0.642], ["O", 0.644, 0.6011, 0.1986], ["O", 0.4523, 0.8487, 0.7517], ["Si", 0.9612, 0.4192, 0.8042], ["O", 0.3717, 0.1204, 0.3046], ["O", 0.6737, 0.0031, 0.5949], ["O", 0.9628, 0.5754, 0.1525], ["O", 0.2783, 0.0051, 0.7209], ["O", 0.1688, 0.5482, 0.6197], ["O", 0.5857, 0.0314, 0.9758], ["O", 0.5612, 0.3991, 0.1805], ["Nb", 0.6771, 0.3131, 0.222], ["O", 0.9457, 0.0239, 0.226], ["O", 0.325, 0.3501, 0.3122], ["Nb", 0.2186, 0.3982, 0.6798], ["O", 0.2238, 0.965, 0.3004], ["O", 0.3852, 0.9198, 0.974], ["O", 0.0092, 0.8263, 0.0524], ["O", 0.8904, 0.4893, 0.7147], ["O", 0.7217, 0.8307, 0.7087], ["O", 0.4981, 0.6215, 0.7856], ["O", 0.5687, 0.935, 0.1815], ["O", 0.1691, 0.4614, 0.1984]]}, "run_times": ["r²SCAN and HSE06 on the channel's crystal in our DFT code (8 atoms): 8 s on 16 vCPUs (Intel Xeon).", "melt and quench of the insulator on the channel with PET-MAD, 10 runs (277 atoms): 745 to 1,932 s each on 16 vCPUs (AMD EPYC, Intel Xeon).", "r²SCAN relaxation of the stack in our DFT code, 10 runs (373 atoms): 228 to 494 s each on 16 vCPUs (AMD EPYC, Intel Xeon).", "melt, quench and vibrations of the glass with PET-MAD, on its energy's gradient, 6 runs (104 atoms): 2,928 to 3,468 s each on 4 vCPUs (AMD EPYC, Intel Xeon).", "r²SCAN relaxation of the glass in our DFT code, 6 runs (104 atoms): 152 to 930 s each on 16 vCPUs (AMD EPYC, Intel Xeon).", "levels of the glass in our DFT code, once with HSE06 and twice with dielectric-dependent PBE0, 6 runs (104 atoms): 268 to 694 s each on 16 vCPUs (AMD EPYC, Intel Xeon)."]}